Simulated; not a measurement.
{"formula": "Li3InBr6", "space_group": "C2/c", "property": "effective masses", "method": {"name": "r²SCAN+rVV10 without spin–orbit coupling or phonons, as the bare bands' conductivity masses, averaged over each edge's carriers at 300 K", "program": "The DFT code and BoltzTraP2 26.3.1", "known_error": "In our tests against HSE06 with spin–orbit coupling, r²SCAN's mean masses were 8% off for the electrons of 12 semiconductors and 13% off for the holes of nine, which were mostly too light."}, "notes": ["A carrier's mass is the harmonic mean over directions.", "The distance to the next band is the least at one k-point, among the states within 0.1 eV of the edge.", "Spin–orbit coupling on its heavy atoms can change the masses markedly.", "Coordinates of k are in the reciprocal axes of the conventional cell.", "The remaining notes are on the crystal's structure and ground state.", "The gap of a halide in r²SCAN+rVV10 is typically 25 to 35% too narrow, by our tests."], "caution": "Some of these results are doubtful; see the notes after them.", "structure": {"cell": {"a": 6.699, "b": 11.599, "c": 12.857, "beta": 100.45}, "sites": [["Li", "4e", 0, 0.5905, 0.25], ["Li", "8f", 0.2395, 0.4202, 0.4995], ["In", "4c", 0.25, 0.25, 0], ["Br", "8f", 0.1193, 0.2525, 0.6204], ["Br", "8f", 0.1278, 0.4162, 0.1232], ["Br", "8f", 0.1336, 0.0852, 0.1219]], "relaxed_in": "r²SCAN+rVV10", "starting_structure": "a calculated one from the Materials Project"}, "values": {"electron_mass_mₑ": 0.9, "electron_masses_by_direction_mₑ": {"at 3° from [10−1]": 0.63, "along b": 1.0, "at 28° from the normal to the bc plane": 1.3}, "electron_density_of_states_mass_mₑ": 0.91, "effective_density_of_conduction_states_at_300_K_per_cm3": 2.2e+19, "conduction_bottom_at": "Γ", "distance_to_the_next_conduction_band_eV": 0.21, "hole_mass_mₑ": 2.0, "hole_masses_by_direction_mₑ": {"at 10° from c": 1.2, "along b": 2.8, "at 10° from the normal to the bc plane": 3.4}, "hole_density_of_states_mass_mₑ": 3.7, "effective_density_of_valence_states_at_300_K_per_cm3": 1.8e+20, "valence_top_at": "zone-boundary point k = (0, 1, 0)", "distance_to_the_next_valence_band_eV": 0.01}, "ground_state": {"method": "r²SCAN+rVV10", "program": "dft", "energy_above_hull_meV_per_atom": 3, "magnetic_order": "none"}, "notes_on_the_results": {"notes": ["With spin–orbit coupling the valence top is at Γ, so the holes' masses may differ from these."]}, "run_times": {"this_property": ["r²SCAN+rVV10 single point with band energies, 6 runs (20 atoms, 24 k-points): from 8 s (bands at 34 k-points) to 61 s (bands at 320 k-points) on 16 vCPUs, summing to 2.6 min.", "BoltzTraP2, band interpolation and Boltzmann transport (20 atoms, 11 bands, 556 irreducible k-points): 27 s on 4 vCPUs (AMD EPYC).", "Together these used 43 vCPU-minutes."]}}